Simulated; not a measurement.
{"formula": "Ba2HgBiP", "space_group": "P2_1/m", "property": "orbital make-up of the electronic states", "method": {"name": "r²SCAN+rVV10, with Löwdin's projections of the states", "program": "our DFT code", "known_error": "In our tests on 61 crystals, our DFT code and VASP agreed within 0.05 eV on a centre and 1 point on a share nine times in ten, but another choice of orbitals often changes a share by 10 to 60% of itself, and typically moves a centre by 0.1 eV, or by 0.3 for an early metal's d and 0.7 for a metal's p."}, "notes": ["Our DFT code projects the states on free atoms' orbitals, made orthogonal by Löwdin's method, and our own script averages over energy, so counts and shares are approximate.", "A shell's centre is the mean energy of the middle 80% of its filled states, over all its element's atoms, and its marks are the means around their 10% and 90% points. Its count includes its share of the bonds, so a formally empty shell has one too.", "Energies are from the valence-band top, and states are counted down to −17 eV. A shell may have gaps between its marks, so its centre is a mean and needn't be a level. Weight in a distant band can pull a mark far out, and the centre too.", "The shares of the highest filled and the lowest empty state are means over any states that are degenerate with them. Those within 0.3 eV can differ, since a flatter band nearby can outweigh that state.", "The rest of the states lies in shells that aren't named, such as most elements' outer s, or in no orbital, as between the atoms. Most metals' empty p shells aren't projected on, so their neighbours' counts and shares take in part of that weight.", "The empty d shell of Ba is projected on for the shares, and not for the counts.", "The d shell of Ba is wide enough to take in part of the neighbours' states, so its weight in the filled states can be too high.", "These states are calculated without spin–orbit coupling, which would split Ba 5p, Bi 6p and Hg 5d, and could mix or swap the make-up of the band edges.", "The remaining notes are on the crystal's structure and ground state.", "The ground state's two gaps alone don't show whether spin–orbit coupling has inverted the bands.", "Without spin–orbit coupling, the gap in r²SCAN+rVV10 of a compound of Pb, Bi or Po can be far wider than the real one, as it is in PbTe and Bi₂Te₃."], "structure": {"cell": {"a": 7.994, "b": 4.773, "c": 9.859, "beta": 106.17}, "sites": [["Ba", "2e", 0.1948, 0.25, 0.3942], ["Ba", "2e", 0.2301, 0.25, 0.9747], ["Hg", "2e", 0.5205, 0.25, 0.7381], ["Bi", "2e", 0.6972, 0.25, 0.3018], ["P", "2e", 0.8417, 0.25, 0.825]], "relaxed_in": "r²SCAN+rVV10", "starting_structure": "a calculated one from the Alexandria database"}, "values": {"filled_shells": {"Ba 5p": {"electrons_per_atom": 6.0, "centre_eV": -13.8, "lower_mark_eV": -14.1, "upper_mark_eV": -13.3}, "Hg 5d": {"electrons_per_atom": 9.9, "centre_eV": -7.7, "lower_mark_eV": -8.4, "upper_mark_eV": -7.4}, "Bi 6s": {"electrons_per_atom": 1.9, "centre_eV": -10.76, "lower_mark_eV": -11.1, "upper_mark_eV": -7.9}, "Bi 6p": {"electrons_per_atom": 4.6, "centre_eV": -1.83, "lower_mark_eV": -4.6, "upper_mark_eV": -1.0}, "P 3p": {"electrons_per_atom": 4.8, "centre_eV": -1.75, "lower_mark_eV": -4.6, "upper_mark_eV": -1.0}}, "shares_within_0.3_eV_of_the_valence_band_top_percent": {"Bi 6p": 52, "P 3p": 31, "Ba 5d": 7, "Hg 5d": 4, "the rest": 6}, "shares_within_0.3_eV_of_the_conduction_band_bottom_percent": {"Ba 5d": 65, "Bi 6p": 5, "P 3p": 5, "Bi 6s": 1, "Hg 5d": 1, "the rest": 22}, "shares_of_the_highest_filled_state_percent": {"Bi 6p": 56, "P 3p": 34, "Hg 5d": 4, "the rest": 5}, "shares_of_the_lowest_empty_state_percent": {"Ba 5d": 35, "Bi 6p": 16, "Bi 6s": 8, "P 3p": 7, "Hg 5d": 1, "the rest": 34}}, "ground_state": {"method": "r²SCAN+rVV10", "program": "our DFT code", "energy_above_hull_meV_per_atom": 6, "magnetic_order": "none"}, "notes_on_the_results": {"notes": ["The highest energy at which Ba 5p holds most of the states is −13.47 eV, and the next band begins 2.25 eV above that."]}, "run_times": {"this_property": ["Our DFT code, r²SCAN+rVV10 single point with density of states, 2 runs (10 atoms, 72 k-points, 576-point k-mesh for the density of states): 22 to 28 s each on 16 vCPUs (AMD EPYC).", "Of these, the runs added for the analysis of the shells (methods run: r²SCAN+rVV10) used 7.5 vCPU-minutes.", "Of these, the runs added for the analysis of the band edges (methods run: r²SCAN+rVV10) used 5.9 vCPU-minutes.", "A calculation may also rest on runs that weren't added for it."]}}